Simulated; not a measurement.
{"material": "amorphous Hf₀.₆Ge₀.₄O₂ on GaN", "family": "amorphous insulators on GaN and silicon carbide", "design": {"channel": "GaN", "host": "Hf", "guest": "Ge", "share": 0.4, "nitrogen": 0}, "what": "one cell of amorphous Hf₀.₆Ge₀.₄O₂", "formula": "Hf21Ge14O70", "method": "Quenched from the melt with the learned potential PET-MAD, which also gave the vibrations, and relaxed with its cell in r²SCAN (our DFT code). The gap with vibrations is from one snapshot, so its difference from the gap at rest is noisy. A gap is at Γ. It passes over one filled level for every 20 anions, and up to as many empty ones that are spread over fewer than ten atoms. The optical permittivity is from r²SCAN in VASP.", "check_against_measurements": {"summary": "Barriers for holes were compared with 18 photoemission values from three groups, mostly of simple oxides on GaN. A change of insulator within one group's values was 0.63 eV off, against 1.03 eV for predicting no change, but among the metal oxides alone it was hardly better than predicting no change. Barriers for electrons failed the same check (1.6 eV off, no better than no change), and oxynitrides, the interface's own dipole and the other properties are unchecked.", "properties": {"barrier for holes": {"bar": "missed, with an error in a change of 0.63 eV, where 0.5 was allowed and predicting no change gives 1.03", "least_change_taken_as_resolved": "0.65 eV"}}, "failed": {"barrier for electrons": "an error in a change of 1.63 eV, against a bar of 0.50 and 1.60 for predicting no change"}}, "known_limit": "Against 12 measured cases on GaN and SiC, ten of this method's conduction edges were within about 0.8 eV, as often high as low. MgO's was about 3 eV too low, and that of an oxide of Al and Ti 1.5 eV too high. So a change in the barrier for electrons between insulators was no better than predicting none.", "caveats": ["By our own rule, a cell is partly crystallised if its cations' strongest Bragg peak is over half a perfect crystal's. Glassy ones have 0.15 to 0.4 of it, and some lie between.", "The hybrid's gaps of these glasses can miss those of real films by about 2 eV either way. Silica's is 9.9 eV against a measured 8.9 (Afanas'ev and Stesmans, 2000), and MgO's barriers on GaN are 2.3 eV for holes and 0.1 for electrons, against a measured 1.2 and 2.8 (Supardan and colleagues, 2019)."], "quench_ps": 13.8, "partly_crystallised": false, "density_g_cm3": 5.797, "optical_permittivity_zz": 2.993, "gap_ev": {"r2scan": 4.368, "hse06": 5.464, "dielectric_dependent_pbe0": 7.058, "dielectric_dependent_pbe0_with_vibrations": 6.716}, "cations": {"Ge": {"anions_around": 4.214, "median_bond_angstrom": 1.76}, "Hf": {"anions_around": 6.0, "median_bond_angstrom": 2.093}}, "largest_force_left_ev_angstrom": 0.041, "structure_from_learned_potential": {"lattice_angstrom": [[11.925, 0.0, 0.0], [0.0, 11.925, 0.0], [0.0, 0.0, 11.925]], "sites_fractional": [["O", 0.5369, 0.8526, 0.5768], ["O", 0.1998, 0.8231, 0.1964], ["O", 0.9011, 0.5817, 0.7648], ["O", 0.8715, 0.1249, 0.4893], ["O", 0.0701, 0.1373, 0.3891], ["O", 0.3112, 0.161, 0.1312], ["O", 0.9029, 0.8011, 0.7668], ["Hf", 0.2869, 0.7627, 0.8083], ["Hf", 0.2595, 0.678, 0.1144], ["O", 0.7493, 0.2031, 0.6717], ["Hf", 0.3783, 0.5076, 0.7425], ["O", 0.689, 0.0312, 0.3398], ["O", 0.3308, 0.7048, 0.45], ["Hf", 0.9182, 0.5294, 0.5983], ["Hf", 0.0922, 0.4389, 0.1445], ["O", 0.1813, 0.3412, 0.9915], ["Ge", 0.7457, 0.2102, 0.8163], ["O", 0.7578, 0.9712, 0.6937], ["O", 0.9829, 0.4865, 0.2657], ["O", 0.1472, 0.8819, 0.3972], ["Ge", 0.8263, 0.0946, 0.3475], ["Ge", 0.1896, 0.1044, 0.0729], ["Hf", 0.7723, 0.6924, 0.8232], ["O", 0.366, 0.6945, 0.2408], ["O", 0.5388, 0.466, 0.6865], ["O", 0.2767, 0.3789, 0.743], ["Hf", 0.0441, 0.8939, 0.2302], ["O", 0.1302, 0.6142, 0.4081], ["O", 0.9194, 0.69, 0.9512], ["O", 0.6867, 0.5537, 0.8586], ["Ge", 0.1925, 0.8991, 0.5384], ["O", 0.2644, 0.5006, 0.1157], ["O", 0.9759, 0.4229, 0.0216], ["O", 0.9536, 0.9323, 0.5673], ["Hf", 0.8016, 0.2931, 0.5371], ["O", 0.535, 0.9777, 0.7701], ["Ge", 0.3172, 0.2046, 0.5081], ["O", 0.1437, 0.0167, 0.617], ["O", 0.7449, 0.2274, 0.3761], ["Ge", 0.8962, 0.9308, 0.7013], ["O", 0.9181, 0.6749, 0.5237], ["O", 0.4798, 0.5159, 0.3532], ["O", 0.1533, 0.5696, 0.9429], ["Hf", 0.9859, 0.8408, 0.9197], ["Hf", 0.129, 0.3461, 0.6787], ["Ge", 0.4528, 0.6568, 0.3766], ["Ge", 0.3734, 0.1168, 0.2578], ["O", 0.1757, 0.7751, 0.6122], ["O", 0.0604, 0.1682, 0.0464], ["O", 0.1205, 0.186, 0.7919], ["Hf", 0.0325, 0.1323, 0.542], ["O", 0.3909, 0.9716, 0.2593], ["Hf", 0.603, 0.91, 0.4253], ["Hf", 0.164, 0.0184, 0.7975], ["O", 0.6532, 0.3226, 0.8446], ["O", 0.7383, 0.8263, 0.4518], ["O", 0.5, 0.1869, 0.27], ["O", 0.1127, 0.2971, 0.2255], ["O", 0.2933, 0.1377, 0.3798], ["O", 0.7109, 0.8414, 0.8878], ["O", 0.6878, 0.7064, 0.682], ["O", 0.3614, 0.1331, 0.6276], ["Hf", 0.3136, 0.8431, 0.3281], ["Ge", 0.2598, 0.461, 0.9697], ["O", 0.9008, 0.1557, 0.232], ["O", 0.0894, 0.4974, 0.6042], ["O", 0.1256, 0.0482, 0.2018], ["O", 0.2453, 0.6175, 0.7337], ["O", 0.8747, 0.2374, 0.8785], ["O", 0.8813, 0.4253, 0.4792], ["Ge", 0.0352, 0.6164, 0.3001], ["Hf", 0.584, 0.193, 0.4104], ["O", 0.3858, 0.4924, 0.9099], ["O", 0.3328, 0.9243, 0.5009], ["O", 0.315, 0.7357, 0.968], ["O", 0.5422, 0.6281, 0.5139], ["O", 0.347, 0.5056, 0.5657], ["O", 0.9658, 0.7482, 0.3021], ["Hf", 0.9944, 0.5412, 0.902], ["O", 0.2191, 0.0282, 0.9544], ["O", 0.1364, 0.8371, 0.8543], ["Hf", 0.0276, 0.2694, 0.9164], ["O", 0.038, 0.4047, 0.8093], ["Hf", 0.2139, 0.6163, 0.5518], ["O", 0.5389, 0.0553, 0.5009], ["O", 0.1828, 0.248, 0.5478], ["O", 0.9772, 0.2699, 0.615], ["O", 0.4301, 0.2931, 0.4746], ["O", 0.6308, 0.3385, 0.5], ["Hf", 0.8976, 0.8197, 0.449], ["Ge", 0.6712, 0.9642, 0.817], ["Hf", 0.4363, 0.9862, 0.6381], ["Ge", 0.5524, 0.7167, 0.6329], ["O", 0.7027, 0.0882, 0.8882], ["Ge", 0.0444, 0.1733, 0.2511], ["O", 0.4433, 0.6956, 0.7311], ["O", 0.9871, 0.9913, 0.8072], ["O", 0.3071, 0.9259, 0.7448], ["O", 0.5048, 0.7972, 0.35], ["O", 0.9919, 0.8915, 0.076], ["Ge", 0.6692, 0.4437, 0.7639], ["O", 0.9144, 0.9565, 0.331], ["Hf", 0.5031, 0.4484, 0.5067], ["O", 0.7727, 0.4347, 0.659], ["O", 0.1031, 0.6243, 0.1652]]}, "structure_after_r2scan": {"lattice_angstrom": [[11.791, 0.141, -0.095], [0.141, 12.096, 0.071], [-0.095, 0.071, 11.822]], "sites_fractional": [["O", 0.531, 0.8527, 0.5686], ["O", 0.2047, 0.8274, 0.1938], ["O", 0.9053, 0.581, 0.7588], ["O", 0.8765, 0.1224, 0.4926], ["O", 0.0665, 0.1464, 0.3806], ["O", 0.3195, 0.1394, 0.136], ["O", 0.9129, 0.7909, 0.7482], ["Hf", 0.2747, 0.7634, 0.8055], ["Hf", 0.2572, 0.6791, 0.1129], ["O", 0.7526, 0.2052, 0.6718], ["Hf", 0.3762, 0.508, 0.7476], ["O", 0.6837, 0.0421, 0.3479], ["O", 0.3288, 0.7027, 0.4503], ["Hf", 0.9142, 0.5297, 0.589], ["Hf", 0.0931, 0.4439, 0.1482], ["O", 0.1891, 0.3405, 0.9975], ["Ge", 0.7513, 0.2115, 0.8171], ["O", 0.7593, 0.969, 0.6816], ["O", 0.9785, 0.4955, 0.2629], ["O", 0.1473, 0.8797, 0.3937], ["Ge", 0.826, 0.0969, 0.348], ["Ge", 0.1919, 0.0947, 0.0797], ["Hf", 0.7826, 0.6912, 0.8156], ["O", 0.3644, 0.6888, 0.2414], ["O", 0.5394, 0.4678, 0.6913], ["O", 0.2805, 0.3785, 0.7439], ["Hf", 0.0422, 0.8964, 0.2292], ["O", 0.1239, 0.6213, 0.4091], ["O", 0.9228, 0.6898, 0.9467], ["O", 0.6967, 0.5561, 0.857], ["Ge", 0.1849, 0.8987, 0.5376], ["O", 0.2689, 0.5011, 0.1255], ["O", 0.9784, 0.4255, 0.0215], ["O", 0.9548, 0.9121, 0.5525], ["Hf", 0.8052, 0.2955, 0.5367], ["O", 0.5445, 0.958, 0.7751], ["Ge", 0.322, 0.2006, 0.5151], ["O", 0.1357, 0.0162, 0.6143], ["O", 0.7475, 0.231, 0.3788], ["Ge", 0.8988, 0.9214, 0.686], ["O", 0.9014, 0.6695, 0.5075], ["O", 0.4783, 0.5107, 0.3559], ["O", 0.157, 0.5647, 0.9502], ["Hf", 0.9666, 0.8465, 0.9164], ["Hf", 0.1308, 0.3507, 0.6774], ["Ge", 0.4525, 0.6506, 0.3762], ["Ge", 0.3817, 0.1118, 0.2695], ["O", 0.1762, 0.7766, 0.6165], ["O", 0.0644, 0.1748, 0.0618], ["O", 0.1203, 0.1842, 0.7972], ["Hf", 0.0394, 0.1435, 0.5357], ["O", 0.4195, 0.9696, 0.2886], ["Hf", 0.5828, 0.919, 0.413], ["Hf", 0.1573, 0.0155, 0.7981], ["O", 0.6612, 0.3258, 0.8478], ["O", 0.7209, 0.8311, 0.434], ["O", 0.5003, 0.1921, 0.2775], ["O", 0.106, 0.304, 0.2295], ["O", 0.2947, 0.1357, 0.3859], ["O", 0.7594, 0.8556, 0.8894], ["O", 0.6809, 0.7164, 0.686], ["O", 0.3589, 0.127, 0.6378], ["Hf", 0.3166, 0.8395, 0.3311], ["Ge", 0.2681, 0.4577, 0.9813], ["O", 0.8938, 0.1556, 0.2263], ["O", 0.0885, 0.4986, 0.6017], ["O", 0.126, 0.0448, 0.2069], ["O", 0.2387, 0.6146, 0.7378], ["O", 0.8814, 0.2347, 0.8829], ["O", 0.8796, 0.4256, 0.4728], ["Ge", 0.0299, 0.6226, 0.297], ["Hf", 0.587, 0.1936, 0.4192], ["O", 0.3914, 0.4884, 0.9157], ["O", 0.3279, 0.9218, 0.5064], ["O", 0.3127, 0.7334, 0.9649], ["O", 0.5416, 0.6242, 0.5155], ["O", 0.3438, 0.5069, 0.5685], ["O", 0.9595, 0.7534, 0.2919], ["Hf", 0.9988, 0.541, 0.9011], ["O", 0.2105, 0.0236, 0.9581], ["O", 0.1257, 0.8411, 0.8552], ["Hf", 0.0348, 0.2714, 0.9195], ["O", 0.0409, 0.4039, 0.8108], ["Hf", 0.2117, 0.6188, 0.5532], ["O", 0.5313, 0.0573, 0.5063], ["O", 0.1866, 0.2509, 0.5487], ["O", 0.9798, 0.2766, 0.613], ["O", 0.4309, 0.2909, 0.4851], ["O", 0.632, 0.3397, 0.5033], ["Hf", 0.8807, 0.8167, 0.4356], ["Ge", 0.6863, 0.9652, 0.8127], ["Hf", 0.436, 0.9802, 0.6445], ["Ge", 0.5455, 0.719, 0.6285], ["O", 0.7048, 0.0898, 0.8828], ["Ge", 0.0392, 0.178, 0.2374], ["O", 0.435, 0.697, 0.7249], ["O", 0.9782, 0.9911, 0.7954], ["O", 0.3039, 0.9251, 0.7495], ["O", 0.5011, 0.7871, 0.3498], ["O", 0.9895, 0.8949, 0.0725], ["Ge", 0.674, 0.4459, 0.7663], ["O", 0.9088, 0.959, 0.3257], ["Hf", 0.501, 0.4459, 0.5117], ["O", 0.7746, 0.4367, 0.658], ["O", 0.1015, 0.6299, 0.1641]]}, "run_times": ["r²SCAN and HSE06 on the channel's crystal in our DFT code (4 atoms): 11 s on 16 vCPUs (Intel Xeon).", "melt, quench and vibrations of the glass with PET-MAD, 6 runs (105 atoms): 2,201 to 2,334 s each on 4 vCPUs (AMD EPYC).", "r²SCAN relaxation of the glass in our DFT code, 6 runs (105 atoms): 218 to 777 s each on 16 vCPUs (AMD EPYC, Intel Xeon).", "levels of the glass in our DFT code, once with HSE06 and twice with dielectric-dependent PBE0, 6 runs (105 atoms): 454 to 1,635 s each on 16 vCPUs (AMD EPYC, Intel Xeon).", "melt and quench of the insulator on the channel with PET-MAD, 10 runs (288 atoms): 1,065 to 1,591 s each on 16 vCPUs (AMD EPYC).", "r²SCAN relaxation of the stack in our DFT code, 10 runs (378 atoms): 314 to 1,079 s each on 16 vCPUs (AMD EPYC, Intel Xeon)."]}